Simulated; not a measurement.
{"formula": "RuZn13", "space_group": "C2/m", "property": "relaxed structure and formation energy", "method": {"name": "r²SCAN", "program": "dft", "known_error": "On alloys and other crystals with few anions or none in our tests, it missed measured formation enthalpies by 0.05 eV per atom and volumes by 1.5% on average. Its competing phases and elements may have used any of our builds. Put on one zero, their energies agreed within 0.13 meV per atom in nine of ten, but about one magnetic run in fifty ended in another state."}, "notes": ["A learned potential took the relaxation's first steps, and DFT finished it. No distortion of lower symmetry was looked for, except any that an order of spins or orbitals brings, so the crystal may be unstable against one.", "The hull is built from a list of measured and predicted phases of these elements, in the same method. Most of those were relaxed by a learned potential and then loosely by DFT, which in a few left the potential's cell as it was.", "In our tests the cohesive energies of 22 transition metals missed by 0.4 eV per atom on average, and a compound carries its elements' errors in proportion.", "The states at the Fermi level are averaged over about 0.1 eV.", "A label such as Zn1 counts that element's sites, in the structure's order.", "The formation energy is relative to hcp Ru and hcp Zn.", "Our list of phases has no other structure of this formula, so none was compared."], "structure": {"cell": {"a": 10.727, "b": 7.505, "c": 5.084, "beta": 100.65}, "sites": [["Ru", "2a", 0, 0, 0], ["Zn", "2c", 0, 0, 0.5], ["Zn", "4i", 0.2247, 0, 0.8713], ["Zn", "4i", 0.3857, 0, 0.5616], ["Zn", "8j", 0.0776, 0.2985, 0.8176], ["Zn", "8j", 0.1781, 0.1834, 0.3011]], "relaxed_in": "r²SCAN", "before_relaxation": {"source": "a calculated one, made by putting other elements into a structure from the Materials Project or the Crystallography Open Database and relaxing it with the learned potential PET-OMat", "space_group": "C2/m", "cell": {"a": 10.852, "b": 7.689, "c": 5.178, "beta": 100.88}, "sites": [["Ru", "2a", 0, 0, 0], ["Zn", "2c", 0, 0, 0.5], ["Zn", "4i", 0.2277, 0, 0.8767], ["Zn", "4i", 0.3846, 0, 0.5575], ["Zn", "8j", 0.0779, 0.2931, 0.8128], ["Zn", "8j", 0.1776, 0.1841, 0.2992]]}}, "values": {"formation_energy_eV_per_atom": -0.095, "energy_above_hull_meV_per_atom": 0, "cohesive_energy_eV_per_atom": 1.91, "band_gap_eV": 0.0, "states_at_fermi_level_per_eV_per_atom": 0.22, "unenhanced_sommerfeld_coefficient_mJ_per_K2_per_mol_of_atoms": 0.53, "density_g_per_cm3": 7.85, "volume_Å3_per_atom": 14.37, "magnetic_order": "none", "dimensions_of_bonding": 3, "is_polar": false, "nearest_neighbours_Å": {"Zn–Zn": 2.51, "Ru–Zn": 2.54}, "neighbours": {"Ru": "12 Zn (2 at 2.54, 6 at 2.61 and 4 at 2.62 Å) [icosahedron]", "Zn1": "2 Ru at 2.54 Å and 10 Zn (4 at 2.70, 2 at 2.77 and 4 at 2.80 Å) [icosahedron]", "Zn2": "12 Zn at 2.54 to 3.16 Å and 1 Ru at 2.61 Å", "Zn3": "10 Zn at 2.54 to 2.74 Å", "Zn4": "11 Zn at 2.54 to 3.14 Å and 1 Ru at 2.62 Å", "Zn5": "12 Zn at 2.51 to 3.16 Å and 1 Ru at 2.61 Å"}, "lowest_mixture_of_other_formulas": [{"formula": "RuZn6", "space_group": "Fm-3m", "share_of_atoms": 0.5, "formation_energy_eV_per_atom": -0.162, "structure_is_from": "OQMD"}, {"formula": "Zn", "share_of_atoms": 0.5}], "energy_above_that_mixture_meV_per_atom": -14}, "notes_on_the_results": {"notes": ["The relaxed crystal is itself among the listed phases, one built by analogy with a form of FeZn₁₃.", "No lower state came from starting with parallel or opposed spins."]}, "run_times": {"relaxation_and_ground_state": ["r²SCAN single point, 4 runs (14 atoms): from 16 s (54 k-points, spin-polarised) to 16 s (196 k-points, light settings) on 4 vCPUs (AMD EPYC), summing to 64 s.", "r²SCAN single point, 9 runs: from 10 s (14 atoms, 180 k-points, spin-polarised, light settings) to 32 s (28 atoms, 126 k-points, spin-polarised, light settings) on 16 vCPUs (AMD EPYC), summing to 2.2 min.", "r²SCAN relaxation, 2 runs (14 atoms): 14 s (192 k-points, 5 steps) and 29 s (480 k-points, 6 steps) on 16 vCPUs (AMD EPYC).", "r²SCAN single point with band energies (14 atoms, 243 k-points, bands at 326 k-points): 24 s on 16 vCPUs (AMD EPYC).", "Together these used 58 vCPU-minutes."]}}